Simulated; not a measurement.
{"material": "amorphous In₂O₃", "defect": "Al in place of In", "method": "These results are calculated by density functional theory, in the hybrid HSE06 unless a key names another functional. The film is modelled by 6 periodic cells, with no surface, which were chosen from 8 for a low energy and a wide gap. First the learned potential PET-MAD-S 1.6 quenched them from the melt at about 60 K/ps, with springs to keep hot anions from pairing. r²SCAN then aged each by keeping whichever of over 100 local disturbances lowered it, and r²SCAN+rVV10 relaxed it to zero stress. Plain r²SCAN then relaxed its atoms once more. Each site is a random In atom of a cell. The film only relaxes about the defect, and isn't melted or annealed with it, so an impurity that was there during growth may be bonded otherwise. Our plane-wave PAW DFT code relaxed each charge at fixed volume and spin, first in r²SCAN (500 eV) from distorted starts and from the neighbouring charges' structures, and then in HSE06 (450 eV) from the best of those, at the k-point (¼, ¼, ¼), with Γ too for the band edges. Spin–orbit coupling and zero-point motion are left out. Charged cells have Kumagai and Oba's correction, and vertical levels that of Gake et al., both in our own code, with the film's dielectric constants from perturbation theory in r²SCAN, at Γ in one to three of its cells.", "known_error": "In our tests, mostly on vacancies, H and main-group guests in oxides and nitrides, a site's thermodynamic level in HSE06 moved by 0.05 eV in VASP at the same structures (root mean square), by 0.2 in a cell four times as large, and by 0.2 with 60% more starts, which moved a mean of six sites by 0.1. Most hardly moved, and a few by 1 eV or more. Those starts moved HSE06's vertical levels by 0.4 eV, and formation energies in both HSE06 and r²SCAN by 0.2, apart from two sites in Si₃N₄. Where we compared them, HSE06's gaps of such cells lay from about 1.5 eV under measured ones (SiO₂ and AlN) to about 1 over (Nb₂O₅), so whether a level near an edge is in a real film's gap isn't settled.", "check_against_measurements": "In HSE06, eleven vertical levels in amorphous oxides were 0.9 eV from measured absorption, photoemission and detrapping energies (root mean square), which misses our bar of 0.6, though an absorption also has the attraction that these leave out. The error in a change was 1.2 eV, against 2.1 for predicting none. HSE06's thermodynamic levels in two silicate glasses failed against redox potentials in melts: under 80% of pairs were in order, and changes were worse than predicting none. A melt compensates each charge and these cells don't, and the errors follow the defect's charge, by about 1 eV for each unit.", "definitions": "A level is the Fermi level at which two relaxed charges are equal in energy, whatever barrier lies between them. A vertical level keeps the atoms of its first charge, and has no attraction between electron and hole. Each method's edges are its own highest filled and lowest empty levels of the same cell with nothing added. They can be tail states, and they and the film's own traps can lie on the miscoordinated atoms that a fast quench leaves. U is the level at which a charge gains an electron less that at which it loses one. It is given only at sites where every carrier is on or beside the defect, and the spin on the Al changes in both steps with no bond between anions made or broken, so its mean needn't be the difference of the mean levels. A carrier counts as spread if under about half of it lies in a sphere of 15 atoms' volume. So small a cell can't hold a shallow, hydrogen-like state. A state with no unpaired electron is spin-restricted. Each method has its own state of each charge, which is the lowest that it found, except that one with a spread carrier has to be 0.7 eV lower to count, and one with a carrier trapped elsewhere 0.5 eV. Charges that weren't tried can be lower, as the film itself can trap further carriers. A bond is any contact within 0.45 Å of the covalent radii's sum that no third atom bridges at over 80°. Formation energies have the Fermi level at the method's own valence edge, and exchange atoms with fcc Al and tetragonal In. They leave out what the glass itself gained, where undoing the defect shows a gain. If the Al held all the change, its formal valence would be the charge plus 3. An atom's spin or share is that in its Voronoi cell.", "charges_tried": ["+1", "0", "−1"], "site": "6 of 6", "place_angstrom": [2.17, 7.76, 7.84], "bonds_of_the_In_that_was_there_in_r2scan": "O at 2.09, O at 2.12, O at 2.13, O at 2.21, O at 2.23, O at 2.31 Å", "the_host_cells_atoms_by_number_of_bonds_in_r2scan": {"In": {"4": 2, "5": 14, "6": 26}, "O": {"3": 18, "4": 45}}, "structure_before_relaxing_made_from_the_r2scan_host": {"lattice_angstrom": [[11.259, -0.035, -0.654], [-0.027, 11.028, 0.091], [-0.638, 0.089, 11.024]], "positions_angstrom": {"In1": [0.72, 10.88, 9.2], "In2": [7.15, 8.45, 10.65], "In3": [4.49, 6.58, 10.65], "In4": [0.12, 1.04, 3.7], "In5": [6.17, 4.48, 4.5], "In6": [6.63, -0.08, 4.91], "In7": [7.61, 6.42, 7.94], "In8": [10.41, 7.83, 2.29], "In9": [1.18, 4.99, 9.66], "In10": [8.27, 10.17, 2.39], "In11": [10.81, 8.02, 9.07], "In12": [3.63, 9.6, 10.62], "In13": [7.71, 7.74, 4.87], "In14": [8.23, 2.53, 2.06], "In15": [1.79, 7.67, 4.61], "In16": [1.99, 6.27, 1.59], "In17": [2.97, 4.67, 5.1], "In18": [6.49, 0.82, 10.46], "In19": [0.87, 2.53, 6.79], "In20": [9.32, 2.75, 8.66], "In21": [5.06, 8.12, 2.64], "In22": [4.71, 7.29, 5.83], "In23": [-0.7, 5.95, 6.53], "In24": [1.87, 10.05, 2.02], "In25": [1.62, 2.41, 0.79], "In26": [3.01, 10.61, 6.04], "In27": [4.08, 4.63, 8.11], "In28": [4.63, 3.55, 1.15], "In29": [5.5, 9.62, 8.06], "In30": [9.04, 2.07, 5.19], "In31": [10.31, 10.77, -0.1], "In32": [6.56, 4.09, 10.12], "In33": [7.63, 5.96, 1.83], "In34": [10.71, 9.65, 5.24], "In35": [3.25, 1.99, 3.69], "In36": [8.71, 10.1, 7.73], "In37": [10.16, 5.12, -0.29], "In38": [6.27, 1.98, 7.12], "In39": [0.11, 4.35, 3.65], "In40": [3.28, 1.84, 8.97], "In41": [5.28, 0.47, 1.94], "O42": [10.8, 5.76, 1.65], "O43": [1.98, 3.65, 8.28], "O44": [2.46, 2.71, 5.44], "O45": [6.4, 7.57, 1.16], "O46": [0.03, 9.66, 11.04], "O47": [4.36, 3.42, 9.99], "O48": [8.71, 8.06, 8.79], "O49": [2.01, 0.73, 7.52], "O50": [0.33, 6.61, 8.25], "O51": [1.97, 5.71, 3.6], "O52": [1.72, 1.25, 10.27], "O53": [8.78, 3.69, 0.42], "O54": [10.75, 9.52, 7.48], "O55": [9.86, 0.67, 8.89], "O56": [3.73, 7.26, 1.06], "O57": [8.85, 0.79, 0.81], "O58": [7.88, 0.71, 6.55], "O59": [6.47, 7.98, 6.83], "O60": [3.58, 1.78, 1.6], "O61": [7.17, 2.28, 9.05], "O62": [5.83, 5.66, 8.89], "O63": [2.01, 9.12, 9.42], "O64": [6.0, 6.63, 4.13], "O65": [10.35, 10.03, 3.13], "O66": [0.6, 0.63, 1.64], "O67": [1.29, 2.82, 2.88], "O68": [7.2, 10.22, 9.25], "O69": [0.07, 6.41, 10.91], "O70": [4.99, 0.82, 3.92], "O71": [8.54, 7.45, 2.99], "O72": [7.96, 0.91, 3.56], "O73": [4.39, 3.87, 3.46], "O74": [1.46, 9.16, 6.14], "O75": [-1.11, 3.02, 7.43], "O76": [10.92, 0.86, 5.14], "O77": [4.58, 0.19, 9.49], "O78": [11.7, 4.45, 5.03], "O79": [3.84, 8.84, 7.1], "O80": [8.66, 9.43, 5.66], "O81": [3.89, 9.91, 1.58], "O82": [-0.4, 3.61, 10.58], "O83": [6.63, 9.36, 3.66], "O84": [3.76, 8.4, 4.26], "O85": [5.19, 0.07, 6.49], "O86": [10.0, 2.68, 3.29], "O87": [10.95, 7.44, 4.43], "O88": [6.58, 10.27, 0.96], "O89": [7.65, 4.31, 3.07], "O90": [8.5, 6.41, -0.04], "O91": [9.36, 9.09, 0.81], "O92": [2.63, 6.5, 6.2], "O93": [7.21, 3.11, 5.65], "O94": [1.22, 8.18, 2.58], "O95": [2.67, 4.4, 0.62], "O96": [8.54, 6.17, 6.06], "O97": [4.43, 2.69, 7.41], "O98": [2.13, 0.1, 3.97], "O99": [5.13, 8.39, 9.74], "O100": [6.36, 2.08, 1.05], "O101": [3.0, 6.17, 9.16], "O102": [8.54, 4.75, 8.85], "O103": [4.83, 5.14, 6.11], "O104": [6.05, 4.98, 0.72], "Al105": [2.17, 7.76, 7.84]}}, "gap_in_hse06_ev": 1.91, "gap_in_r2scan_ev": 0.88, "levels": [{"charges": "+1/0", "above_valence_edge_in_hse06_ev": 0.75, "below_conduction_edge_in_hse06_ev": 1.16, "above_valence_edge_in_r2scan_ev": 0.07, "notes_on_hse06": ["Here a carrier lies mainly on the film's atoms beyond the defect's first neighbours at charge +1, in a trap that the film has anyway or that the defect made."]}, {"charges": "0/−1", "above_valence_edge_in_hse06_ev": null, "below_conduction_edge_in_hse06_ev": null, "notes_on_hse06": ["Here there is no value, as a carrier is spread over the cell at charge −1."]}], "states_in_hse06": [{"charge": "+1", "unpaired_electrons": 1, "carriers": "some trapped elsewhere in the film", "lowest_of_the_charges_tried_at_fermi_levels": "below 0.75 eV", "formation_energy_in_r2scan_ev": -3.34, "correction_included_in_hse06_ev": -0.03, "bonds_of_the_added_Al": "O at 1.87, O at 1.88, O at 1.89, O at 1.94, O at 2.00, O at 2.31 Å", "atoms_with_most_spin": [{"atom": "O47", "spin": 0.59, "from_the_added_atom_angstrom": 5.3, "bonds": "In at 2.17, In at 2.21, In at 2.27 Å"}, {"atom": "O97", "spin": 0.39, "from_the_added_atom_angstrom": 5.5, "bonds": "In at 2.01, In at 2.12, In at 2.14 Å"}], "other_minima": [{"uncorrected_energy_over_this_in_hse06_ev": 0.52, "unpaired_electrons": 1, "carriers": "on or beside the defect"}, {"uncorrected_energy_over_this_in_hse06_ev": 0.57, "unpaired_electrons": 1, "carriers": "on or beside the defect"}], "unpaired_electrons_tried_in_either_method": [1], "starts": {"HSE06": 3, "r²SCAN": 13}, "largest_force_ev_per_angstrom": 0.015, "relaxed_positions_of_atoms_that_moved_over_0.15_angstrom": {"In2": [6.99, 8.52, 10.86], "In11": [11.02, 8.08, 8.92], "In12": [3.33, 9.41, 10.55], "In28": [4.67, 3.6, 1.44], "In32": [6.64, 4.1, 10.0], "In33": [7.65, 5.76, 1.68], "In36": [8.64, 9.93, 7.67], "O42": [10.94, 5.78, 1.55], "O45": [6.35, 7.39, 1.26], "O47": [4.53, 3.31, 9.71], "O48": [8.92, 8.02, 8.66], "O50": [0.56, 6.73, 8.09], "O53": [8.69, 3.93, 0.55], "O54": [10.71, 9.68, 7.41], "O58": [7.82, 0.57, 6.49], "O63": [1.89, 8.86, 9.18], "O71": [8.64, 7.05, 2.99], "O77": [4.46, 0.08, 9.56], "O79": [3.74, 8.66, 7.26], "O89": [7.28, 4.17, 2.94], "O90": [8.46, 6.51, -0.16], "O97": [4.51, 2.64, 7.57], "O101": [3.01, 6.26, 9.03], "O104": [5.95, 4.86, 0.5], "Al105": [2.26, 7.64, 7.8]}}, {"charge": "0", "unpaired_electrons": 0, "lowest_of_the_charges_tried_at_fermi_levels": "above 0.75 eV", "formation_energy_in_r2scan_ev": -3.27, "bonds_of_the_added_Al": "O at 1.86, O at 1.88, O at 1.88, O at 1.91, O at 1.95 Å", "unpaired_electrons_tried_in_either_method": [0], "starts": {"HSE06": 1, "r²SCAN": 7}, "largest_force_ev_per_angstrom": 0.025, "relaxed_positions_of_atoms_that_moved_over_0.15_angstrom": {"In2": [7.02, 8.53, 10.87], "In11": [11.03, 8.08, 8.94], "In12": [3.35, 9.37, 10.58], "In17": [2.84, 4.73, 5.16], "In23": [-0.6, 6.09, 6.53], "In29": [5.4, 9.52, 8.13], "In33": [7.69, 5.82, 1.75], "O42": [10.92, 5.79, 1.57], "O45": [6.38, 7.45, 1.27], "O48": [8.92, 8.04, 8.68], "O50": [0.58, 6.72, 8.13], "O53": [8.71, 3.9, 0.54], "O54": [10.74, 9.67, 7.42], "O63": [1.91, 8.83, 9.2], "O71": [8.64, 7.17, 3.01], "O77": [4.47, 0.06, 9.59], "O79": [3.73, 8.61, 7.29], "O85": [5.1, -0.1, 6.48], "O89": [7.51, 4.23, 3.06], "Al105": [2.33, 7.55, 7.89]}}, {"charge": "−1", "unpaired_electrons": 1, "carriers": "some spread over the cell", "bonds_of_the_added_Al": "O at 1.86, O at 1.88, O at 1.88, O at 1.91, O at 1.95 Å", "atoms_with_most_spin": [{"atom": "In26", "spin": 0.02, "from_the_added_atom_angstrom": 3.6, "bonds": "O at 2.04, O at 2.17, O at 2.18, O at 2.31, O at 2.42 Å"}], "unpaired_electrons_tried_in_either_method": [1], "starts": {"HSE06": 2, "r²SCAN": 8}, "largest_force_ev_per_angstrom": 0.005, "relaxed_positions_of_atoms_that_moved_over_0.15_angstrom": {"In2": [7.02, 8.53, 10.86], "In11": [11.02, 8.08, 8.94], "In12": [3.35, 9.38, 10.58], "In17": [2.82, 4.72, 5.17], "In23": [-0.6, 6.08, 6.52], "In33": [7.69, 5.81, 1.75], "O42": [10.92, 5.79, 1.57], "O45": [6.38, 7.45, 1.27], "O48": [8.92, 8.04, 8.68], "O50": [0.58, 6.72, 8.13], "O53": [8.71, 3.9, 0.54], "O54": [10.73, 9.67, 7.41], "O63": [1.91, 8.82, 9.2], "O71": [8.64, 7.17, 3.01], "O77": [4.47, 0.06, 9.58], "O79": [3.73, 8.61, 7.29], "O85": [5.1, -0.09, 6.48], "O89": [7.51, 4.23, 3.06], "Al105": [2.32, 7.55, 7.88]}}]}